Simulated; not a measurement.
{"subject": "A step of wet etching: the Hf–N bond of Hf(OH)₃–NH₂, attacked in water by HCl, with 3 further water molecules", "context": "The cluster is a free molecule that stands for one site of the oxidised surface of a nitride of Hf, with no lattice to hold it. A metal starts with at most four neighbours here, fewer than it has in many solids, and so may react far more easily than its film. Its levels include its uptake of water, which is taken to be fast, so they aren't like for like with a nonmetal's. It can take up only the case's own few waters, which it shares with any second metal, so it may still have too few. The etchant is met in hydrochloric acid and the SC-2 clean. Clusters and etchants are crossed systematically, so this needn't be a workable etch, and one step's rate isn't a film's etch rate.", "cluster_smiles": "[OH][Hf:1]([OH])([OH])[NH2:2]", "etchant_smiles": "[ClH:3]", "numbered_atoms": "1 is the centre, 2 leaves it, and 3 or an atom like it attacks. Protons on N, O, S and halogens are free to move, so the names are of the starting forms.", "total_charge": 0, "method": {"search": "A learned potential (OrbMol-v2), with a correction for the solvent that we fitted to DFT, searched at random for the complexes, intermediates and saddles, with protons passing directly or by way of the other molecules. It kept only paths on which the named etchant breaks the named bond, though a water may bind the centre too, and which leave the cluster's other bonds whole. So an attack by another of the molecules, on another bond or on a capping group may be faster. Most of that search ran on a quicker network that we taught to copy the potential, which then refined the lowest. A second search tried more of the waters on each metal, and other ways of sharing them and their protons, at the minima and saddles of the likelier paths, and a third did so again at those that then seemed to decide the barrier. DFT converged those that seemed clearly lower, and ωB97M-V chose among them. B3LYP-D4 binds each of a metal's ligands about 10 kJ/mol more weakly than ωB97M-V. That, and its liking for H₃O⁺, were then allowed for in choosing those forms, the paths and the side wells. All structures are closed shells, so no path by way of radicals, or of the solid's own electrons and holes, was searched.", "structures_and_vibrations": "B3LYP-D4 in PySCF, in a C-PCM continuum of water with SMD's radii (but at least 2 Å for metals), then converged the lowest candidates, followed each saddle downhill to both its ends by relaxations in short steps, and gave the vibrations, by differences of its forces. Its basis is def2-SVP on H to F, and def2-TZVP on heavier atoms without the main groups' f functions, with diffuse functions on N, chalcogens and halogens. Every structure, vibration and energy here is from DFT or beyond. ", "energies": "Final energies are single points by PySCF, in the def2-TZVPD basis with density fitting, in SMD's continuum of water at 25 °C, with SMD18's radii for Br and I and at least 2 Å for each metal. Elements past Kr have def2's scalar-relativistic core potentials, and there is no other relativity, no spin–orbit coupling and no counterpoise correction. The second continuum is C-PCM, with 1.2 times the van der Waals radii (1.32 Å for H, and at least 2.4 Å for metals) and no surface tensions. The values in a vacuum are on the same structures. There most ions with two or more negative charges don't bind their last electrons, which only the basis holds in. CCSD(T) is a composite estimate of its basis limit in a vacuum, with ωB97M-V's solvation energy added: Hartree–Fock in quadruple zeta, MP2's correlation extrapolated from triple and quadruple zeta (both by PySCF), and Psi4's DLPNO-CCSD(T) less its local MP2 in triple zeta, with its normal cut-offs, but for a tight one on pairs and looser ones on triples. The bases are jun-cc-pV(n+d)Z for H, B to F and Al to Cl, cc-pwCVnZ for the d block, and aug-cc-pwCVnZ less its highest diffuse shell for the heavier p block, with core potentials from Cu on. The d block's outer cores and the heavier p block's d shells are correlated, and other cores are frozen. On 14 small reactions of ours, the local approximation was 0.014 eV (0.6% of their mean size) from canonical CCSD(T) on average, and at most 0.04 eV (3%), and bound every complex a little too weakly.", "charges_and_bond_orders": "Charges, Wiberg's bond orders (both in intrinsic atomic orbitals) and frontier levels are ωB97M-V's in SMD. Atoms are numbered by their lines in that point's own structure, and angles are in degrees.", "free_energies": "A free energy adds to each method's energy the zero-point and thermal terms of a rigid rotor and harmonic oscillator, with Grimme's free-rotor entropy for soft modes, at 1 mol/L. Each state is the lowest arrangement that was found for it, with no symmetry number or entropy of conformers, so values are for one bond. Changes of conformer and of hydrogen bonds, the moves of protons away from an intermediate's centre or within the reactants' and products' complexes, and a metal's uptake of water are all taken to be fast.", "barriers_and_rates": "The barrier is the largest rise in free energy along the path, from the separate reactants, their complex, or any intermediate that is reached before that rise's top. B3LYP-D4, with estimated thermal terms, judges which minima off the path are so reached. But where such a minimum seemed deep enough to raise the barrier, and its way in lay within about 30 kJ/mol of that top, ωB97M-V at 25 °C settles it for all methods. Every method's barrier is along the path that is lowest by ωB97M-V, which needn't be its own lowest. Rates are Eyring's, with no tunnelling or recrossing. The continuum is that of pure water at 25 °C at every temperature, which is a rough stand-in for a hot or concentrated bath, and its own entropy is counted in the energy. Bringing molecules together costs a gas's entropy here, so a barrier from the separate reactants probably grows too fast with temperature, by roughly 15 kJ/mol in 100 K, and these rates give no reliable activation energy."}, "known_errors": "These calculations missed their check against measurements, in every method. On 31 measured rates of molecules in water, ωB97M-V's barriers are 13 kJ/mol (17%) off on average, which is over a hundredfold in rate. It orders 49 of 53 clearly different pairs of molecules' rates rightly, but its differences are about as far off as the measured ones are large. Against 19 etch rates of Si, Ge and their compounds, each taken as one site's barrier, it's 27 kJ/mol (30%) off, and orders only 16 of 21 clear pairs rightly, so it doesn't predict selectivities. Its 22 activation energies are 30 kJ/mol (51%) too low on average. No molecule tested an oxidation, fluoride's attack on Si, or any bond of Si or Ge but Si–O, and nothing tested HfO₂, ZrO₂, a low-k film or any III–V compound but AlN. For metals, ωB97M-V's barriers are 15 kJ/mol (29%) too low on average for eight exchanges on dissolved Al and Ga. Against nine etch rates of metals' oxides they are 44 (54%) too low, and order only 8 of 14 clear pairs rightly. In our own tests, three new searches in place of the one, with an earlier and less thorough way of following them up, moved 102 barriers by 4 kJ/mol (6%) on average, 13 of them by over 10, and by at most 26. Converging and vibrating the structures again in a triple-zeta basis on every atom moved 21 smaller cases' barriers by 1.2 kJ/mol (1.4%) on average, and by at most 4. The forces leave out the grid's response. Adding it, on a finer grid, moved 34 structures' free energies by 0.3 kJ/mol on average (0.4% of a typical barrier), and by at most 3.", "separate_reactants": {"about": "The zero of every level is the cluster alone at 1 mol/L, and the etchant together with its waters at 1 mol/L, each in the continuum. That leaves out the coming together of Cl⁻ and H₃O⁺ from a dilute bath, whose free energy is +22 kJ/mol by ωB97M-V at 1 mol/L, from three waters round each. Its metal has taken up no more water there, so the other levels include any that it then binds.", "cluster": {"centre": "Hf2", "centre's_charge": 1.83, "centre's_neighbours": [{"atoms": "Hf2–N1", "group": "NH₂, which leaves", "length_ang": 2.054, "bond_order": 0.94, "charge": -1.02, "hydrogen_bonds_accepted": 0}, {"atoms": "Hf2–O3", "group": "OH", "length_ang": 1.99, "bond_order": 0.88, "charge": -0.87, "hydrogen_bonds_accepted": 0, "angle_from_the_leaving_atom": 107}, {"atoms": "Hf2–O4", "group": "OH", "length_ang": 1.997, "bond_order": 0.85, "charge": -0.88, "hydrogen_bonds_accepted": 0, "angle_from_the_leaving_atom": 110}, {"atoms": "Hf2–O5", "group": "OH", "length_ang": 1.996, "bond_order": 0.87, "charge": -0.88, "hydrogen_bonds_accepted": 0, "angle_from_the_leaving_atom": 108}], "highest_filled_eV": -9.414, "lowest_empty_eV": 0.663}, "etchant_with_its_waters": {"molecules": "Cl⁻ + H₃O⁺ + 2 H₂O", "highest_filled_eV": -9.665}}, "mechanism": "binding first: the metal takes a new group, beside its waters or in place of one, and the bond breaks afterwards", "lowest_path_found": [{"point": "the reactants' complex", "molecules": "HfH₁₀NO₅⁺ + Cl⁻ + H₂O", "free_energy_at_25_C_kJ_per_mol": {"ωB97M-V": -162.6, "PBE0-D3(BJ)": -145.5, "r²SCAN-D4": -153.7, "LC-ωPBE-D3(BJ)": -162.3, "ωB97M-V in C-PCM": -181.8}, "energy_without_thermal_terms_by_ωB97M-V_kJ_per_mol": -226.9, "centre": "Hf2", "centre's_charge": 1.72, "centre's_neighbours": [{"atoms": "Hf2–N5", "group": "NH₃, which leaves", "length_ang": 2.379, "bond_order": 0.35, "charge": -0.81, "hydrogen_bonds_accepted": 0}, {"atoms": "Hf2–O1", "group": "OH", "length_ang": 1.999, "bond_order": 0.88, "charge": -0.85, "hydrogen_bonds_accepted": 0, "angle_from_the_leaving_atom": 94}, {"atoms": "Hf2–O3", "group": "OH", "length_ang": 2.01, "bond_order": 0.85, "charge": -0.86, "hydrogen_bonds_accepted": 0, "angle_from_the_leaving_atom": 164}, {"atoms": "Hf2–O4", "group": "OH", "length_ang": 2.001, "bond_order": 0.87, "charge": -0.86, "hydrogen_bonds_accepted": 0, "angle_from_the_leaving_atom": 86}, {"atoms": "Hf2–O8", "group": "OH₂", "length_ang": 2.265, "bond_order": 0.36, "charge": -0.71, "hydrogen_bonds_accepted": 0, "angle_from_the_leaving_atom": 79}, {"atoms": "Hf2–O9", "group": "OH₂", "length_ang": 2.275, "bond_order": 0.35, "charge": -0.7, "hydrogen_bonds_accepted": 0, "angle_from_the_leaving_atom": 80}], "imaginary_modes_counted_as_real_per_cm": ["9i"]}, {"point": "saddle 1", "what": "Between the two ends of its descents, Hf2–Cl6 forms.", "unstable_mode_per_cm": "53i", "that_mode_mostly_changes": ["Hf2–Cl6"], "free_energy_at_25_C_kJ_per_mol": {"ωB97M-V": -122.1, "PBE0-D3(BJ)": -101.0, "r²SCAN-D4": -112.5, "LC-ωPBE-D3(BJ)": -118.1, "ωB97M-V in C-PCM": -146.5}, "energy_without_thermal_terms_by_ωB97M-V_kJ_per_mol": -198.5, "centre": "Hf2", "centre's_charge": 1.72, "centre's_neighbours": [{"atoms": "Hf2–N5", "group": "NH₃, which leaves", "length_ang": 2.328, "bond_order": 0.4, "charge": -0.78, "hydrogen_bonds_accepted": 0}, {"atoms": "Hf2–O1", "group": "OH", "length_ang": 2.008, "bond_order": 0.82, "charge": -0.88, "hydrogen_bonds_accepted": 0, "angle_from_the_leaving_atom": 84}, {"atoms": "Hf2–O3", "group": "OH₂", "length_ang": 2.348, "bond_order": 0.3, "charge": -0.71, "hydrogen_bonds_accepted": 0, "angle_from_the_leaving_atom": 126}, {"atoms": "Hf2–O4", "group": "OH", "length_ang": 2.04, "bond_order": 0.77, "charge": -0.83, "hydrogen_bonds_accepted": 1, "angle_from_the_leaving_atom": 84}, {"atoms": "Hf2–Cl6", "group": "Cl", "length_ang": 3.405, "bond_order": 0.13, "charge": -0.79, "hydrogen_bonds_accepted": 2, "angle_from_the_leaving_atom": 67}, {"atoms": "Hf2–O7", "group": "OH", "length_ang": 2.013, "bond_order": 0.81, "charge": -0.89, "hydrogen_bonds_accepted": 0, "angle_from_the_leaving_atom": 84}, {"atoms": "Hf2–O9", "group": "OH₂", "length_ang": 2.255, "bond_order": 0.39, "charge": -0.69, "hydrogen_bonds_accepted": 0, "angle_from_the_leaving_atom": 162}]}, {"point": "intermediate 1", "what": "an intermediate with the bond whole, and a new group other than water on the metal", "molecules": "HfH₈NO₄Cl + 2 H₂O", "free_energy_at_25_C_kJ_per_mol": {"ωB97M-V": -159.5, "PBE0-D3(BJ)": -141.6, "r²SCAN-D4": -149.6, "LC-ωPBE-D3(BJ)": -160.1, "ωB97M-V in C-PCM": -186.0}, "energy_without_thermal_terms_by_ωB97M-V_kJ_per_mol": -229.2, "centre": "Hf2", "centre's_charge": 1.61, "centre's_neighbours": [{"atoms": "Hf2–N5", "group": "NH₃, which leaves", "length_ang": 2.384, "bond_order": 0.34, "charge": -0.8, "hydrogen_bonds_accepted": 0}, {"atoms": "Hf2–O1", "group": "OH", "length_ang": 1.993, "bond_order": 0.89, "charge": -0.84, "hydrogen_bonds_accepted": 0, "angle_from_the_leaving_atom": 86}, {"atoms": "Hf2–O4", "group": "OH", "length_ang": 2.008, "bond_order": 0.83, "charge": -0.86, "hydrogen_bonds_accepted": 0, "angle_from_the_leaving_atom": 90}, {"atoms": "Hf2–Cl6", "group": "Cl", "length_ang": 2.567, "bond_order": 0.6, "charge": -0.59, "hydrogen_bonds_accepted": 0, "angle_from_the_leaving_atom": 82}, {"atoms": "Hf2–O7", "group": "OH", "length_ang": 2.042, "bond_order": 0.76, "charge": -0.83, "hydrogen_bonds_accepted": 1, "angle_from_the_leaving_atom": 172}, {"atoms": "Hf2–O9", "group": "OH₂", "length_ang": 2.282, "bond_order": 0.34, "charge": -0.72, "hydrogen_bonds_accepted": 0, "angle_from_the_leaving_atom": 80}]}, {"point": "saddle 2", "what": "Between the two ends of its descents, Hf2–N5 breaks and H19 moves from O7 to N5.", "unstable_mode_per_cm": "146i", "that_mode_mostly_changes": ["Hf2–N5", "N5–H19"], "free_energy_at_25_C_kJ_per_mol": {"ωB97M-V": -98.1, "PBE0-D3(BJ)": -87.7, "r²SCAN-D4": -93.6, "LC-ωPBE-D3(BJ)": -98.7, "ωB97M-V in C-PCM": -119.9}, "energy_without_thermal_terms_by_ωB97M-V_kJ_per_mol": -159.5, "centre": "Hf2", "centre's_charge": 1.68, "centre's_neighbours": [{"atoms": "Hf2–N5", "group": "NH₃, which leaves", "length_ang": 3.179, "bond_order": 0.07, "charge": -0.84, "hydrogen_bonds_accepted": 1}, {"atoms": "Hf2–O1", "group": "OH", "length_ang": 2.032, "bond_order": 0.73, "charge": -0.84, "hydrogen_bonds_accepted": 1, "angle_from_the_leaving_atom": 78}, {"atoms": "Hf2–O3", "group": "OH", "length_ang": 2.0, "bond_order": 0.87, "charge": -0.86, "hydrogen_bonds_accepted": 0, "angle_from_the_leaving_atom": 93}, {"atoms": "Hf2–O4", "group": "OH", "length_ang": 1.963, "bond_order": 0.96, "charge": -0.82, "hydrogen_bonds_accepted": 0, "angle_from_the_leaving_atom": 159}, {"atoms": "Hf2–Cl6", "group": "Cl", "length_ang": 2.532, "bond_order": 0.66, "charge": -0.57, "hydrogen_bonds_accepted": 0, "angle_from_the_leaving_atom": 76}, {"atoms": "Hf2–O7", "group": "OH₂", "length_ang": 2.225, "bond_order": 0.39, "charge": -0.74, "hydrogen_bonds_accepted": 0, "angle_from_the_leaving_atom": 58}], "other_changing_bonds": [{"atoms": "N5–H19", "length_ang": 1.847, "bond_order": 0.1}], "other_imaginary_modes_counted_as_real_per_cm": ["42i"]}, {"point": "the products' complex", "molecules": "HfH₆O₅Cl⁻ + NH₄⁺ + H₂O", "free_energy_at_25_C_kJ_per_mol": {"ωB97M-V": -157.4, "PBE0-D3(BJ)": -139.5, "r²SCAN-D4": -151.0, "LC-ωPBE-D3(BJ)": -157.1, "ωB97M-V in C-PCM": -184.3}, "energy_without_thermal_terms_by_ωB97M-V_kJ_per_mol": -227.7, "centre": "Hf2", "centre's_charge": 1.61, "centre's_neighbours": [{"atoms": "Hf2–N5", "group": "NH₄, which leaves", "length_ang": 4.093, "bond_order": 0, "charge": -0.62, "hydrogen_bonds_accepted": 0}, {"atoms": "Hf2–O1", "group": "OH", "length_ang": 2.1, "bond_order": 0.62, "charge": -0.88, "hydrogen_bonds_accepted": 1}, {"atoms": "Hf2–O3", "group": "OH", "length_ang": 2.057, "bond_order": 0.7, "charge": -0.86, "hydrogen_bonds_accepted": 1}, {"atoms": "Hf2–O4", "group": "OH", "length_ang": 2.016, "bond_order": 0.84, "charge": -0.87, "hydrogen_bonds_accepted": 0}, {"atoms": "Hf2–Cl6", "group": "Cl", "length_ang": 2.61, "bond_order": 0.56, "charge": -0.62, "hydrogen_bonds_accepted": 0}, {"atoms": "Hf2–O7", "group": "OH", "length_ang": 2.044, "bond_order": 0.76, "charge": -0.91, "hydrogen_bonds_accepted": 0}, {"atoms": "Hf2–O9", "group": "OH₂", "length_ang": 2.371, "bond_order": 0.28, "charge": -0.72, "hydrogen_bonds_accepted": 0}]}], "barrier": {"at_25_C_kJ_per_mol": {"ωB97M-V": 64.5, "PBE0-D3(BJ)": 57.8, "r²SCAN-D4": 60.1, "LC-ωPBE-D3(BJ)": 63.6, "ωB97M-V in C-PCM": 66.1}, "range_over_the_methods_kJ_per_mol": 8.3, "that_range_as_percent_of_ωB97M-V's_barrier": 13, "by_ωB97M-V_it_runs": "from the reactants' complex to saddle 2", "its_parts_by_ωB97M-V_kJ_per_mol": {"energy_in_a_vacuum": 10.4, "the_continuum": 57.0, "zero_point_energy": -2.7, "thermal_enthalpy": -0.6, "minus_T_times_entropy": 0.4}, "the_same_rise_by_the_structures'_B3LYP-D4_kJ_per_mol": 55.2}, "rates": [{"celsius": 25, "barrier_by_ωB97M-V_kJ_per_mol": 64.5, "log10_of_the_rate_per_second_with_1_mol_per_L_of_etchant_with_its_parts_together": {"ωB97M-V": 1.5, "PBE0-D3(BJ)": 2.7, "r²SCAN-D4": 2.3, "LC-ωPBE-D3(BJ)": 1.7, "ωB97M-V in C-PCM": 1.2}}, {"celsius": 80, "barrier_by_ωB97M-V_kJ_per_mol": 65.3, "log10_of_the_rate_per_second_with_1_mol_per_L_of_etchant_with_its_parts_together": {"ωB97M-V": 3.2, "PBE0-D3(BJ)": 4.2, "r²SCAN-D4": 3.9, "LC-ωPBE-D3(BJ)": 3.3, "ωB97M-V in C-PCM": 3.1}}], "net_reaction": {"about": "That bond's reaction with the neutral reagent, between separate molecules in the continuum with no explicit water, each at 1 mol/L but for water, which is pure. Against eight measured equilibria, ωB97M-V's net reactions are 28 kJ/mol (109%) too favourable for the four in which HF replaces a borate's OH, and 6 (47%) off on average for the rest.", "smiles": "Cl + [NH2][Hf]([OH])([OH])[OH] >> N + [OH][Hf]([OH])([OH])[Cl]", "free_energy_at_25_C_kJ_per_mol": {"ωB97M-V": -112.6, "PBE0-D3(BJ)": -114.6, "r²SCAN-D4": -116.5, "LC-ωPBE-D3(BJ)": -112.1, "CCSD(T)": -113.3, "ωB97M-V in C-PCM": -110.7}, "energy_without_thermal_terms_by_ωB97M-V_kJ_per_mol": -122.6}, "other_saddles_or_held_points": {"about": "These are the structures' own B3LYP-D4 energies, with no thermal terms, above the reactants' complex. None is on the paths above.", "list": [{"between": ["the reactants' complex", "the products' complex"], "is_a_saddle": true, "energy_kJ_per_mol": 76.8, "changing_bonds_ang": ["Hf–N 3.02", "Hf–Cl 2.79"]}]}, "starts_in_the_search": 9877, "series": ["M(OH)₃–NH₂, in which what changes is the element M", "Hf(OH)₃–NH₂ with each etchant"], "structures_ang": {"the separate cluster": ["N 1.105 -0.225 -1.307", "Hf -0.264 0.081 0.194", "O -0.739 -1.718 0.900", "O 0.522 1.240 1.619", "O -1.797 1.097 -0.579", "H 1.235 0.368 -2.128", "H 1.769 -0.999 -1.350", "H -0.648 -2.032 1.810", "H 1.457 1.468 1.714", "H -2.638 0.719 -0.873"], "the reactants' complex": ["O -0.263 2.475 1.573", "Hf 0.752 0.994 0.694", "O 1.917 0.396 2.219", "O 2.089 2.095 -0.309", "N -0.531 1.057 -1.308", "Cl -0.019 -1.985 -2.729", "O -1.890 -2.261 -0.248", "O -1.005 -0.311 1.274", "O 1.385 -0.981 -0.241", "H -1.051 2.422 2.130", "H 2.559 -0.325 2.253", "H 1.997 2.619 -1.115", "H -1.529 1.145 -1.095", "H -0.286 1.864 -1.889", "H -0.439 0.224 -1.909", "H -1.338 -2.258 -1.069", "H -1.756 -3.138 0.143", "H -1.333 -1.077 0.706", "H -1.792 0.136 1.624", "H 1.559 -1.724 0.359", "H 0.974 -1.369 -1.065"], "saddle 1": ["O -0.574 1.685 1.096", "Hf 0.164 0.118 0.081", "O 0.706 -0.646 2.234", "O -1.026 0.039 -1.574", "N 1.310 1.742 -1.131", "Cl 2.870 1.339 1.749", "O 1.735 -1.046 -0.401", "O -2.643 -2.080 -1.573", "O -1.281 -1.525 0.626", "H -0.140 2.217 1.776", "H 1.511 -0.092 2.416", "H -1.245 0.847 -2.061", "H 2.093 2.061 -0.549", "H 0.747 2.564 -1.363", "H 1.706 1.389 -2.006", "H -3.582 -1.840 -1.537", "H 2.619 -0.991 -0.013", "H 0.056 -0.394 2.911", "H -2.159 -1.238 -1.788", "H -1.873 -1.895 -0.090", "H -0.995 -2.255 1.197"], "intermediate 1": ["O 1.406 -2.683 0.243", "Hf 0.507 -0.913 0.421", "O 1.325 2.191 -1.989", "O -0.492 -0.909 -1.321", "N -1.280 -2.120 1.436", "Cl 1.130 -0.480 2.873", "O 2.031 0.293 -0.205", "O -1.270 2.306 -1.231", "O -0.911 0.811 0.895", "H 1.171 -3.588 0.482", "H 1.450 1.821 -2.876", "H -1.057 -0.189 -1.635", "H -1.755 -2.729 0.762", "H -0.970 -2.721 2.204", "H -1.998 -1.502 1.824", "H -1.532 3.228 -1.088", "H 2.781 0.574 0.337", "H 1.633 1.480 -1.363", "H -0.338 2.340 -1.577", "H -1.096 1.441 0.130", "H -0.735 1.349 1.681"], "saddle 2": ["O 1.028 -0.046 -1.009", "Hf -0.045 1.442 -0.134", "O -0.029 2.469 -1.850", "O 1.250 2.259 1.095", "N -2.327 -0.525 -1.148", "Cl -2.195 2.654 0.434", "O -0.931 -0.108 1.193", "O 2.637 -1.689 0.367", "O 0.649 -1.965 2.181", "H 0.987 -0.219 -1.960", "H -0.646 3.165 -2.112", "H 1.876 2.980 0.941", "H -3.321 -0.435 -0.924", "H -2.182 -1.483 -1.476", "H -2.167 0.078 -1.960", "H 1.442 -1.932 1.584", "H -0.331 -0.828 1.566", "H 2.797 -2.489 -0.156", "H -1.546 -0.517 0.525", "H 0.974 -1.710 3.058", "H 2.081 -1.100 -0.214"], "the products' complex": ["O -0.257 1.666 0.461", "Hf 1.371 0.352 0.634", "O 1.085 -0.409 -1.255", "O 2.705 1.793 0.175", "N -2.394 0.783 -0.911", "Cl 1.148 0.876 3.181", "O 2.743 -1.053 1.200", "O -1.165 -1.765 -1.349", "O -0.270 -1.274 1.164", "H -0.551 2.191 1.218", "H 1.607 -0.097 -2.008", "H 3.658 1.633 0.215", "H -3.235 0.776 -0.325", "H -1.563 1.182 -0.360", "H -2.576 1.351 -1.745", "H -1.179 -2.615 -1.812", "H 3.012 -1.268 2.103", "H -2.162 -0.188 -1.196", "H -0.274 -1.345 -1.524", "H -0.962 -0.984 1.779", "H -0.739 -1.604 0.356"]}, "run_times": ["search by a learned potential (OrbMol-v2) plus a model of solvation, 8 runs (10 to 21 atoms): 53 to 1,170 s each on 16 vCPUs (AMD EPYC, Intel Xeon).", "convergence of saddles, with the descents to their ends, by B3LYP-D4 in C-PCM water, in PySCF, 4 runs (21 atoms): 248 to 434 s each on 8 vCPUs (AMD EPYC).", "relaxation of the lowest candidates by B3LYP-D4 in C-PCM water, in PySCF, 3 runs (21 atoms): 231 to 253 s each on 8 vCPUs (AMD EPYC).", "vibrations by B3LYP-D4 in C-PCM water, in PySCF, 5 runs (21 atoms): 341 to 516 s each on 16 vCPUs (AMD EPYC, Intel Xeon).", "def2-TZVPD single points in PySCF, in four functionals in SMD water, and in ωB97M-V also in C-PCM and a vacuum, 12 runs (2 to 21 atoms): 9 to 782 s each on 4 vCPUs (AMD EPYC, Intel Xeon).", "search by a learned potential (OrbMol-v2) plus a model of solvation, 4 runs (2 to 10 atoms): 9 to 248 s each on 4 vCPUs (AMD EPYC).", "relaxation of the lowest candidates by B3LYP-D4 in C-PCM water, in PySCF, 6 runs (2 to 11 atoms): 16 to 324 s each on 4 vCPUs (AMD EPYC, Intel Xeon).", "vibrations by B3LYP-D4 in C-PCM water, in PySCF, 6 runs (2 to 11 atoms): 7 to 259 s each on 4 vCPUs (AMD EPYC, Intel Xeon)."]}